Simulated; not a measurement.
{"title": "CH₃* + H* → CH₄(g), at facing atoms of two dimer rows (Si–CH₃ and Ge–H) on Si(001)-2×1", "sort": "recombinative desorption", "process": "epitaxy on Si from the vapour, or its doping, pretreatment or contamination", "equation": "CH₃* + H* → CH₄(g)", "surface": "Si(001)-2×1: rows of dimers, eight to a cell. It is clean but for the reacting site. The site is facing atoms of two dimer rows (Si and Ge), of which the first bears CH₃ and the second H. In the equation, * marks a group on the surface.", "series": [{"series": "recombinative desorption, as the reaction changes (crystal: Si; face: (001)-2×1; cover of the other sites: none; site: facing atoms of two dimer rows; site's atoms: Si and Ge)", "what_changes": "the reaction", "here": "CH₃* + H* → CH₄(g), at facing atoms of two dimer rows (Si–CH₃ and Ge–H)"}, {"series": "recombinative desorption, as the site changes (reaction: CH₃* + H* → CH₄(g); crystal: Si; face: (001)-2×1; cover of the other sites: none; site's atoms: Si and Ge)", "what_changes": "the site", "here": "at facing atoms of two dimer rows (Si–CH₃ and Ge–H)"}, {"series": "recombinative desorption, as the site's atoms change (reaction: CH₃* + H* → CH₄(g); crystal: Si; face: (001)-2×1; cover of the other sites: none; site: facing atoms of two dimer rows)", "what_changes": "the site's atoms", "here": "at facing atoms of two dimer rows (Si–CH₃ and Ge–H)"}, {"series": "recombinative desorption, as the cover of the other sites changes (reaction: CH₃* + H* → CH₄(g); crystal: Si; face: (001)-2×1; at facing atoms of two dimer rows (Si–CH₃ and Ge–H))", "what_changes": "the cover of the other sites", "here": "none"}], "method": {"slab": "The slab has 7 atomic layers, and was built at the bulk's r²SCAN+rVV10 lattice constants. Its lowest two layers are held, as is the underside's ending of H. The top's reconstruction and cover were chosen, and weren't tested against others. For this record DFT relaxed all but the 64 held atoms of the slab's 149 (GeSi₁₁₁CH₃₆), in a periodic cell of 15.37 by 15.37 Å at 90° (2.36 nm²) that is 25 Å high. Any DFT that went into making the slab beforehand, as for its lattice constants, was done in our DFT code, another plane-wave PAW code.", "dft": "Plane-wave PAW DFT in VASP 6.6.1, with a cutoff of 500 eV, the single k-point (0.25, 0.25), Gaussian smearing of 0.02 eV and a dipole correction. Each gas is one molecule in a box, at the same cutoff. The PAW datasets are VASP's C_GW_new, Ge_d, H_GW and Si, whose projectors are applied in real space on slabs. Structures were converged on r²SCAN+rVV10's own forces, to 0.03 eV/Å unless a doubt says otherwise, by our optimiser, in which a learned potential only chooses the next point. Each energy is then a single point from a fresh start, with its total moment held at a whole number. Where a closed shell on a slab had orbitals that polarise easily, or a narrow gap, a start with opposed moments was tried too, and a triplet if that won, if the gap was narrow or, in r²SCAN+rVV10, if one atom had filled and empty levels close together. A molecule with a small gap was tried at other total moments. Other methods began from r²SCAN+rVV10's moments, and on a slab kept an open shell's total. The lowest state is given, and that search can miss a lower one. The values in HSE06-D3(BJ), rev-vdW-DF2 and RPBE are such single points on r²SCAN+rVV10's structures, and not those methods' own minima or saddles. RPBE has no dispersion term, so can put a state that dispersion binds, as it does a large adsorbed molecule, far too high. Short launches in RPBE start each run, seed its spins, and print the charges of r²SCAN+rVV10's orbitals, which they then hold still. Their energies and forces, of which VASP can warn, aren't used.", "search": "Paths were searched with the potential PET-MAD (PET-MAD-S 1.6, learned from r²SCAN without spin), with D3(BJ) added. From 1 choice of reacting atoms it relaxed 98 poses with the bonds half made, tried to climb from 4 of them to saddles, and drove the bonds from 10 other starts, and found 14 paths, repeats included. 2 of the lowest paths were then tried in DFT. The record gives one that runs downhill from the gas if there is one, and otherwise the lowest, preferring those without side reactions. Each saddle has a negative curvature in DFT, and was followed down on both sides. A lower path, or another reaction altogether, may exist.", "zero_point_terms": "They are harmonic, from the vibrations of 13 atoms at and around the reacting bonds, with all the others held. Each is for r²SCAN+rVV10's own states, and needn't suit a method whose value is between others. DFT's are from central differences of 0.03 Å, which soften the turning of an X–H, so that a free H₂'s or HF's reads up to about 200i cm⁻¹. "}, "known_errors": ["This sort of step missed our check against measurements. Against 6 measured barriers to the desorption of H₂ from Si, Ge and diamond, and of HCl and HBr from Ge, with zero-point terms added and the lowest of our mechanisms for each, r²SCAN+rVV10 was off by 0.33 eV on average (15% of their mean size), and too high in 4. On the same structures the error was 0.34 eV (15%) in HSE06-D3(BJ), 0.43 eV (19%) in rev-vdW-DF2, 0.49 eV (21%) in RPBE. Of 8 differences over 0.3 eV between those cases, r²SCAN+rVV10 had the right sign in 8, and was off by 0.63 eV (39%) on average. Most of the references rest on desorption peaks with an assumed prefactor, and are uncertain by about 15%. The largest misses, on diamond, are each for one mechanism. These checks, and any counts of repeated searches, are from calculations in our DFT code, another code. On our DFT code's structures for 81 cases, VASP's barriers and energies differed from that code's by a mean 0.016 eV in r²SCAN+rVV10 (1.4% of their mean size), by 0.009 eV or less in HSE06-D3(BJ) and RPBE (under 1%), and by 0.031 eV in rev-vdW-DF2 (3%). In the 38 quickest of 64 cases that were repeated whole, r²SCAN+rVV10's values differed by a median 0.013 eV (1%). But three of those searches ended with another path or site, and had values up to fourfold, or 1.5 eV, apart.", "In 94 random steps of this kind, a second search with two to four times the tries found a path more than 0.1 eV lower, or one with no barrier, in 6, where barriers averaged 1.0 eV. Six slower ones hadn't ended, and neither search can find a mechanism that wasn't among its routes.", "In our DFT code, a finer k-mesh moved barriers and reaction energies by under 0.01 eV on average (under 1%), and by 0.17 eV at most.", "Energies are electronic ones, extrapolated to no smearing, with no zero-point, thermal or entropy terms and no spin–orbit coupling. They hold for this slab and coverage, and the slab's size wasn't varied for this case."], "doubts": ["Some of these results are doubtful; see the notes after them."], "reacting_bonds": {"site_and_mechanism": "the two groups join and leave", "bonds_to_form": ["C146–H145"], "bonds_to_break": ["Si11–C146", "Ge10–H145"]}, "outcome": "One saddle was found on the path.", "values": [{"quantity": "barrier", "definition": "The energy of the saddle less that of the surface before the step.", "eV": {"r²SCAN+rVV10": 2.58, "HSE06-D3(BJ)": 2.72, "rev-vdW-DF2": 2.33, "RPBE": 2.51}, "agreement": "The slab's 3 methods with dispersion span 0.39 eV, or 15% of r²SCAN+rVV10's value.", "zero_point_term_to_add_eV": {"r²SCAN+rVV10": -0.09}}, {"quantity": "reverse barrier", "definition": "The energy of the saddle less that of the path's end.", "eV": {"r²SCAN+rVV10": 0.98, "HSE06-D3(BJ)": 1.12, "rev-vdW-DF2": 0.85, "RPBE": 1.17}, "agreement": "The slab's 3 methods with dispersion span 0.27 eV, or 28% of r²SCAN+rVV10's value.", "zero_point_term_to_add_eV": {"r²SCAN+rVV10": -0.1}}, {"quantity": "reaction energy", "definition": "The energy of the products apart less that of the surface before the step. It's negative where the step releases energy. The surface after is the lowest of 3 relaxed forms.", "eV": {"r²SCAN+rVV10": 1.27, "HSE06-D3(BJ)": 1.19, "rev-vdW-DF2": 0.78, "RPBE": 0.4}, "agreement": "The slab's 3 methods with dispersion agree on the sign, and span 0.49 eV, or 39% of r²SCAN+rVV10's value. RPBE, without dispersion, has the same sign as r²SCAN+rVV10.", "zero_point_term_to_add_eV": {"r²SCAN+rVV10": 0.0}}, {"quantity": "reaction energy before anything leaves", "definition": "The energy of the path's end less that of the surface before the step.", "eV": {"r²SCAN+rVV10": 1.6, "HSE06-D3(BJ)": 1.59, "rev-vdW-DF2": 1.48, "RPBE": 1.34}, "agreement": "The slab's 3 methods with dispersion agree on the sign, and span 0.12 eV, or 8% of r²SCAN+rVV10's value. RPBE, without dispersion, has the same sign as r²SCAN+rVV10.", "zero_point_term_to_add_eV": {"r²SCAN+rVV10": 0.01}}, {"quantity": "desorption energy of what leaves", "definition": "The energy of the products apart less that of the path's end. It includes the surface's relaxation afterwards, and no barrier to it was searched for.", "eV": {"r²SCAN+rVV10": -0.34, "HSE06-D3(BJ)": -0.4, "rev-vdW-DF2": -0.7, "RPBE": -0.94}, "agreement": "The slab's 3 methods with dispersion agree on the sign, and span 0.36 eV, or 106% of r²SCAN+rVV10's value. RPBE, without dispersion, has the same sign as r²SCAN+rVV10.", "zero_point_term_to_add_eV": {"r²SCAN+rVV10": -0.01}}], "rate_constants": {"about": "log₁₀ of rates in s⁻¹ over one saddle at one site, by harmonic transition-state theory. Each takes its method's energies, and r²SCAN+rVV10's quantum vibrations of the atoms that the zero-point terms cover, with those under 50 cm⁻¹ raised to that. The spread is that of the methods with dispersion. It isn't the whole error, since tunnelling, other paths, anharmonic motion and the other atoms' entropy are left out. None is given where a barrier is too low for the theory, or from a molecule that the method binds by under 3kT. They haven't been checked against measurements, and aren't rates of growth or etching.", "tables": [{"of": "From the surface before the step over the saddle.", "rates": [{"celsius": 400, "log10_per_second": {"r²SCAN+rVV10": -5.5, "HSE06-D3(BJ)": -6.5, "rev-vdW-DF2": -3.7, "RPBE": -5.0}, "spread_in_decades": 2.8}, {"celsius": 600, "log10_per_second": {"r²SCAN+rVV10": -1.2, "HSE06-D3(BJ)": -2.0, "rev-vdW-DF2": 0.3, "RPBE": -0.8}, "spread_in_decades": 2.3}, {"celsius": 800, "log10_per_second": {"r²SCAN+rVV10": 1.6, "HSE06-D3(BJ)": 0.9, "rev-vdW-DF2": 2.7, "RPBE": 1.9}, "spread_in_decades": 1.8}, {"celsius": 1000, "log10_per_second": {"r²SCAN+rVV10": 3.5, "HSE06-D3(BJ)": 2.9, "rev-vdW-DF2": 4.4, "RPBE": 3.7}, "spread_in_decades": 1.5}]}]}, "notes": ["HSE06-D3(BJ)'s exact exchange is on VASP's coarser grid (PRECFOCK = Fast). "], "states": {"about": "All of these are r²SCAN+rVV10's, unless a key names another method. An atom's number is its place in the cell, and a bonded neighbour is any atom within about 1.3 times the sum of the covalent radii, which at a saddle can be a mere contact. Energies count from the surface before the step, with any arriving gas far away. An imaginary wavenumber is from DFT's curvature along a direction that the optimiser's model gave, so its size is roughly a lower limit. Stiff vibrations are the harmonic ones above 1300 cm⁻¹, of the atoms around the reacting bonds alone. An atom's moment is that within its Voronoi cell. A slab's gap and edges are those of the whole thin slab at its k-points, surface states and underside included, so they aren't the material's own. Those points omit Γ, so they can overstate even the slab's gap, and serve only to compare states. Where a molecule has no bound empty level, its LUMO is a state of its box. The dipole is the whole cell's, and is positive where its positive end is on top. Bader's charges are left out where their basins were doubtful, and on a slab with covalent bonds between like atoms, where their signs can mislead. Hirshfeld's are on another scale, and are usually several times smaller. ", "in_order": [{"state": "the surface before the step", "is": "a minimum", "energy_eV": 0.0, "lengths_Å": {"C146–H145": 4.01, "Si11–C146": 1.88, "Ge10–H145": 1.54}, "stiff_vibrations_per_cm": [1433, 1436, 2071, 3018, 3099, 3111], "bonded_neighbours_Å": {"Ge10": "H145 1.54, Si26 2.41, Si22 2.41, Si9 2.43", "Si11": "C146 1.88, Si27 2.36, Si23 2.36, Si12 2.41", "H145": "Ge10 1.54", "C146": "H148 1.09, H149 1.09, H147 1.09, Si11 1.88"}, "hirshfeld_charges_e": {"Ge10": 0.06, "Si11": 0.11, "H145": -0.06, "C146": -0.2}, "moments_muB": {"cell": 0.0, "Si9": 0.65, "Si12": -0.63}, "gap_eV": {"r²SCAN+rVV10": 0.6, "HSE06-D3(BJ)": 0.94}, "band_edges_from_the_vacuum_eV": {"r²SCAN+rVV10": {"highest_filled": -5.1, "lowest_empty": -4.5}, "HSE06-D3(BJ)": {"highest_filled": -5.24, "lowest_empty": -4.3}}, "dipole_e_Å": -0.1}, {"state": "the path's start", "is": "a minimum", "energy_eV": 0.0, "lengths_Å": {"C146–H145": 4.04, "Si11–C146": 1.88, "Ge10–H145": 1.54}}, {"state": "the saddle", "is": "a saddle", "energy_eV": 2.58, "lengths_Å": {"C146–H145": 1.39, "Si11–C146": 2.36, "Ge10–H145": 1.89}, "angles_deg": {"Si11–C146–H145": 152, "Ge10–H145–C146": 145}, "imaginary_wavenumber_per_cm": 1109, "stiff_vibrations_per_cm": [1327, 1330, 1366, 3032, 3207, 3234], "bonded_neighbours_Å": {"Ge10": "H145 1.89, Si22 2.43, Si26 2.43, Si9 2.48", "Si11": "Si27 2.34, Si23 2.34, Si12 2.44, C146 2.36", "H145": "C146 1.39, Ge10 1.89", "C146": "H147 1.08, H148 1.09, H149 1.09, H145 1.39, Si11 2.36"}, "hirshfeld_charges_e": {"Ge10": 0.01, "Si11": 0.09, "H145": 0.0, "C146": -0.14}, "moments_muB": {"cell": 0.0, "Si9": 0.66, "Si12": -0.64}, "gap_eV": {"r²SCAN+rVV10": 0.5, "HSE06-D3(BJ)": 0.8}, "dipole_e_Å": -0.06}, {"state": "the path's end", "is": "a minimum", "energy_eV": 1.6, "lengths_Å": {"C146–H145": 1.09, "Si11–C146": 3.79, "Ge10–H145": 4.09}, "bonded_neighbours_Å": {"Ge10": "Si22 2.41, Si26 2.41, Si9 2.44", "Si11": "Si27 2.34, Si23 2.34, Si12 2.38", "H145": "C146 1.09", "C146": "H148 1.09, H149 1.09, H145 1.09, H147 1.09"}, "hirshfeld_charges_e": {"Ge10": 0.04, "Si11": 0.03, "H145": 0.04, "C146": -0.17}, "moments_muB": {"cell": 2.0, "Si9": 0.68, "Si12": -0.56, "Si11": 0.54, "Ge10": 0.52}, "gap_eV": {"r²SCAN+rVV10": 0.45, "HSE06-D3(BJ)": 0.77}, "dipole_e_Å": -0.2}, {"state": "the surface after the step", "is": "a minimum", "bonded_neighbours_Å": {"Ge10": "Si9 2.45, Si22 2.47, Si26 2.47", "Si11": "Si27 2.33, Si23 2.33, Si12 2.34"}, "hirshfeld_charges_e": {"Ge10": -0.06, "Si11": 0.1}, "gap_eV": {"r²SCAN+rVV10": 0.59, "HSE06-D3(BJ)": 0.95}, "band_edges_from_the_vacuum_eV": {"r²SCAN+rVV10": {"highest_filled": -5.34, "lowest_empty": -4.75}, "HSE06-D3(BJ)": {"highest_filled": -5.48, "lowest_empty": -4.53}}, "dipole_e_Å": -0.3}, {"state": "the leaving gas", "is": "a molecule of CH₄", "lengths_Å": {"C146–H145": 1.09}, "bonded_neighbours_Å": {"H145": "C146 1.09", "C146": "H149 1.09, H147 1.09, H145 1.09, H148 1.09"}, "hirshfeld_charges_e": {"H145": 0.04, "C146": -0.16}, "homo_lumo_gap_eV": {"r²SCAN+rVV10": 9.67, "HSE06-D3(BJ)": 10.15}}]}, "structures": {"about": "Positions in Å of the reacting groups and the atoms that hold them, with the vacuum along +z. The slab is periodic in its plane, so two bonded atoms may be printed a cell apart. The minima and saddles are r²SCAN+rVV10's.", "the path's start": "Si9 0.63 7.69 14.90; Ge10 3.05 7.69 15.03; Si11 8.30 7.69 15.01; Si12 10.71 7.69 14.92; Si22 3.75 5.78 13.74; Si23 7.80 5.72 13.80; Si26 3.75 9.60 13.74; Si27 7.80 9.65 13.80; H145 3.63 7.69 16.45; C146 7.66 7.69 16.78; H147 6.56 7.69 16.78; H148 7.99 6.79 17.31; H149 8.00 8.57 17.32", "the saddle": "Si9 0.71 7.69 14.96; Ge10 3.18 7.69 15.19; Si11 8.20 7.69 14.85; Si12 10.63 7.69 15.01; Si22 3.75 5.81 13.75; Si23 7.79 5.67 13.72; Si26 3.75 9.57 13.75; Si27 7.79 9.70 13.72; H145 4.79 7.69 16.17; C146 6.18 7.69 16.08; H147 6.01 7.67 15.01; H148 6.38 6.75 16.60; H149 6.37 8.63 16.58", "the path's end": "Si9 0.60 7.69 14.89; Ge10 3.04 7.69 15.01; Si11 8.35 7.69 14.87; Si12 10.73 7.69 14.91; Si22 3.76 5.77 13.75; Si23 7.78 5.69 13.79; Si26 3.76 9.60 13.75; Si27 7.78 9.69 13.79; H145 5.13 9.02 18.26; C146 5.94 8.87 17.54; H147 5.53 8.73 16.55; H148 6.52 7.99 17.82; H149 6.60 9.74 17.54"}, "notes_on_the_results": {"doubts": ["In at least one state a bare dimer is flat, with opposed spins, where the clean face's are buckled. ", "The products apart lie below the path's end, so the surface or the molecule has rearranged, and the desorption energy is no plain binding energy.", "The total spin changes between the saddle and the path's end. The crossing between the spin states wasn't calculated, and may lie higher or slow the step.", "The total spin changes between the path's end and the products apart. The crossing between the spin states wasn't calculated, and may lie higher or slow the step.", "The single point of the path's end has a force of 0.41 eV/Å, where the run that made its structure had 0.02."]}, "run_times": ["relaxations with the learned potential PET-MAD and D3(BJ) (149 atoms): 130 s on 8 vCPUs (AMD EPYC).", "r²SCAN+rVV10 relaxation in VASP, with the learned potential PET-MAD choosing the steps, 10 runs (144 to 149 atoms): 2,279 to 8,284 s each on 32 vCPUs (AMD EPYC, Intel Xeon).", "r²SCAN+rVV10 single point in VASP, after a rough start in RPBE, 13 runs (144 to 149 atoms): 1,557 to 13,011 s each on 32 vCPUs (AMD EPYC, Intel Xeon).", "search for the step's paths with the learned potential PET-MAD and D3(BJ) (149 atoms): 1,342 s on 16 vCPUs (AMD EPYC).", "r²SCAN+rVV10 search for saddles and their ends in VASP, with the learned potential PET-MAD choosing the steps (149 atoms): 34,144 s on 32 vCPUs (AMD EPYC).", "r²SCAN+rVV10 relaxation of a molecule in VASP, with the learned potential PET-MAD choosing the steps (5 atoms): 135 s on 8 vCPUs (AMD EPYC).", "r²SCAN+rVV10 single point of a molecule in VASP, after a rough start in RPBE (5 atoms): 132 s on 8 vCPUs (AMD EPYC).", "rev-vdW-DF2 single point of a molecule in VASP, after a rough start in RPBE (5 atoms): 25 s on 8 vCPUs (AMD EPYC).", "RPBE single point of a molecule in VASP, after a rough start in RPBE (5 atoms): 15 s on 8 vCPUs (AMD EPYC).", "HSE06-D3(BJ) single point of a molecule in VASP, after a rough start in RPBE (5 atoms): 22 s on 8 vCPUs (AMD EPYC).", "rev-vdW-DF2 single point in VASP, after a rough start in RPBE, 4 runs (144 to 149 atoms): 509 to 1,248 s each on 16 vCPUs (AMD EPYC, Intel Xeon).", "RPBE single point in VASP, after a rough start in RPBE, 4 runs (144 to 149 atoms): 267 to 850 s each on 16 vCPUs (AMD EPYC, Intel Xeon).", "HSE06-D3(BJ) single point in VASP, after a rough start in RPBE, 4 runs (144 to 149 atoms): 1,998 to 12,652 s each on 32 vCPUs (AMD EPYC, Intel Xeon).", "r²SCAN+rVV10 force constants by finite differences in VASP, 4 runs (144 to 149 atoms): 7,390 to 21,437 s each on 32 vCPUs (AMD EPYC, Intel Xeon).", "r²SCAN+rVV10 force constants by finite differences in VASP (5 atoms): 711 s on 8 vCPUs (AMD EPYC)."]}